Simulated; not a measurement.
{"formula": "KNiInF6", "space_group": "P-31c", "property": "Bader charges", "method": {"name": "r²SCAN+U (U = 2.4 eV on Ni), with Bader's analysis of the density", "program": "our DFT code", "known_error": "In our tests on over 100 crystals, our DFT code's and VASP's mean charges of an element differed by 0.01 e in the median, and by about 0.3 e at most, in perchlorates, where our DFT code's match a calculation with all the electrons."}, "notes": ["A Bader charge is not an oxidation state: in a salt it's usually smaller, and in an alloy it also counts how the atoms share the space.", "Our own script averages the atoms' charges, and gives any maximum of the density on a bond between two like atoms of a non-metal or metalloid to those atoms.", "The remaining notes are on the crystal's structure and ground state.", "In our tests on five chlorides and bromides, the gap in r²SCAN with a U was up to 1.5 eV too narrow. We have tested no fluoride, whose gap may be several eV too narrow.", "r²SCAN+U can choose the wrong magnetic order, or give one to a crystal that really has none."], "caution": "The crystal's structure or ground state is in some doubt; see the notes after the results.", "structure": {"cell": {"a": 5.459, "c": 11.331}, "sites": [["K", "2b", 0, 0, 0], ["In", "2c", "1/3", "2/3", 0.25], ["Ni", "2d", "2/3", "1/3", 0.25], ["F", "12i", 0.0097, 0.3766, 0.6519]], "relaxed_in": "r²SCAN+U (U = 2.4 eV on Ni)", "starting_structure": "a guess, made by putting other elements into a known structure and scaling its cell"}, "values": {"mean_charges_e": {"K": 0.92, "Ni": 1.49, "In": 2.18, "F": -0.76}, "mean_basin_volumes_Å3": {"K": 20.7, "In": 11.4, "Ni": 8.9, "F": 16.4}}, "ground_state": {"method": "r²SCAN+U", "program": "our DFT code", "energy_above_hull_meV_per_atom": 28, "magnetic_order": "ferromagnetic", "kind_of_order_is_decided_in_this_method": false}, "notes_on_the_results": {"notes": ["The basins leave out 5% of the cell, where the density is under 0.001 electrons per bohr³.", "The remaining notes are on the crystal's structure and ground state.", "The magnetic order is undecided, since the lowest states are too close to rank with confidence."]}, "run_times": {"this_property": ["Our DFT code, r²SCAN+U single point with Bader charges (18 atoms, 196 k-points, spin-polarised): 20 s on 16 vCPUs (Intel Xeon)."]}}